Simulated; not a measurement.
{"material": "amorphous Si₃₇Te₃₉Se₂₄", "family": "selector and phase-change alloys", "design": {"base": "Te", "second": "Si", "second_percent": 37, "third": "Se", "third_percent": 24, "fourth": null, "fourth_percent": 0}, "nominal_atomic_percent": {"Se": 24.0, "Si": 37.0, "Te": 39.0}, "method": "A learned potential (a NEP) cooled 6 melts of about 100 atoms (starting temperature 1200 K) at 0.7 K/ps, under 0.3 GPa, and another, PET-MAD, annealed them. r²SCAN+rVV10 then relaxed each glass's atoms and volume at 0 K. The melts were cooled under a load, which was chosen to bring six trial glasses near their measured densities. So fast a quench leaves more disorder than a real glass has, and the composition may really crystallise or unmix. VASP then calculated the cells in r²SCAN+rVV10 at one k-point, without spin. A cell counts as relaxed if no force is over 0.15 eV/Å. A learned potential proposes how the ions follow a strain or a field, and directions in which it slides are pinned. That can leave one cell's modulus a fifth too high. The moduli are Voigt's averages, an upper bound. Neighbours are counted within 0.4 Å of the sum of their covalent radii but not across four-membered rings, and their means are over the atoms. The mean bond length averages each kind of bond's median. The formation energy is from the elements' crystals and molecules, whose runs had their own cutoff and k-meshes, with no correction. The electrons' responses are plain r²SCAN's. The spectrum is of independent electrons on a finer mesh, with the empty bands raised by HSE06's shift. Tauc's line is fitted where α is 100,000 to 400,000 per cm. The index is at 1550 nm, from that spectrum alone. The index leaves out the defects' absorption, below the Tauc gap or under 0.25 eV in r²SCAN. A nearly gapless cell's index can be a fifth from the others'.", "check_against_measurements": {"summary": "Against measurements on chalcogenide films and glasses, this method's mean error, and its root-mean-square error in a change, were: density 3% low and 4% (32 cases, and 1 with no value); Young's modulus 14% low and 20% (32 cases); index 7% high and 11% (18 cases); dielectric constant κ 4% high and 24% (8 cases, and 2 with no value); Tauc gap 22% low and 29% (27 cases). Over amorphous materials of all sorts, they were 1% high and 2% for 50 bond lengths, and 1% high and 13% for 53 coordination numbers. Between like materials the Tauc gap did no better than predicting no change. There were too few cases to judge dielectric constant κ. No formation energy or thermal conductivity was compared.", "properties": {"density": {"bar": "met", "least_change_taken_as_resolved": "10%"}, "Young's modulus": {"bar": "missed, with an error in a change of 20%, against a bar of 13% and 44% for predicting no change", "least_change_taken_as_resolved": "22%"}, "refractive index": {"bar": "missed, with an error in a change of 11%, against a bar of 3.5% and 22% for predicting no change", "least_change_taken_as_resolved": "13%"}, "mean bond length": {"bar": "missed, with an error in a change of 2.7% among films, against a bar of 2% and 22% for predicting no change", "least_change_taken_as_resolved": "4%"}, "mean coordination number": {"bar": "missed, with an error in a change of 13% (15% among films), against a bar of 10% and 69% for predicting no change", "least_change_taken_as_resolved": "17%"}}, "failed": {"Tauc gap, between like materials": "an error in a change of 29%, against a bar of 9% and 24% for predicting no change"}}, "density_g_per_cm3": {"mean": 3.866, "standard_error": 0.058, "cells": 6}, "youngs_modulus_gpa": null, "refractive_index": {"mean": 2.654, "standard_error": 0.035, "cells": 4}, "static_dielectric_constant": {"mean": 8.422, "standard_error": 0.357, "cells": 2}, "tauc_gap_ev": {"mean": 1.4, "standard_error": 0.043, "cells": 4}, "mean_coordination": {"mean": 2.76, "standard_error": 0.009, "cells": 6}, "mean_bond_length_angstrom": {"mean": 2.439, "standard_error": 0.003, "cells": 6}, "formation_energy_ev_per_atom": {"mean": -0.125, "standard_error": 0.004, "cells": 6}, "reuss_lower_bound_on_youngs_modulus_gpa": null, "neighbours": {"Se": {"Si": {"number": 1.986, "median_distance_angstrom": 2.3}, "Te": {"number": 0.021, "median_distance_angstrom": 2.542}}, "Si": {"Se": {"number": 1.288, "median_distance_angstrom": 2.3}, "Si": {"number": 0.811, "median_distance_angstrom": 2.357}, "Te": {"number": 1.901, "median_distance_angstrom": 2.527}}, "Te": {"Si": {"number": 1.803, "median_distance_angstrom": 2.527}, "Te": {"number": 0.231, "median_distance_angstrom": 2.807}}}, "spectrum": {"note": "Near and below the gap it includes the defect states that so fast a quench leaves. There one cell's transition can dominate, and so coarse a mesh can exaggerate it.", "photon_energy_ev": [0.4, 0.9, 1.4, 1.9, 2.4, 2.9, 3.4, 3.9, 4.4], "epsilon_2": [0.0, 0.048, 0.48, 1.347, 3.013, 4.701, 5.826, 6.784, 7.677]}, "each_cells_hse06_gap_between_levels_at_gamma_ev": [1.042, 0.57, 1.253, 1.226], "hse06_shift_of_the_spectrum_ev": 0.445, "each_cells_refractive_index": [2.631, 2.585, 2.748, 2.649], "notes_on_the_results": {"why_null": "Values of youngs_modulus_gpa and reuss_lower_bound_on_youngs_modulus_gpa that aren't known to be sound are left out.", "remarks": ["Cell 2 gave no response to a field. Its gap in r²SCAN is under 0.25 eV, which is too narrow for a finite field.", "Cell 3 gave no response to a field. Its electrons didn't converge along every axis, and its response is left out.", "HSE06's highest filled and lowest empty levels at Γ may be a defect's.", "HSE06's shift is how much further apart it puts the six levels on each side of the gap, on average, than r²SCAN does.", "Tauc's line is fitted to the cells' mean r²SCAN spectrum of independent electrons, raised by HSE06's shift, where α is 100,000 to 400,000 cm⁻¹.", "The cells that have a spectrum have a mean density of 3.944 g/cm³."]}, "run_times": ["melt and quench on a learned NEP in LAMMPS, and an anneal on PET-MAD-S 1.6, 6 runs (100 atoms): 1,126 to 1,448 s each on 4 vCPUs (AMD EPYC).", "r²SCAN+rVV10 relaxation in VASP, 6 runs (100 atoms): 1,002 to 1,678 s each on 16 vCPUs (AMD EPYC).", "r²SCAN response to a field in VASP, 3 runs (100 atoms): 1,133 to 5,865 s each on 16 vCPUs (AMD EPYC, Intel Xeon).", "r²SCAN+rVV10 force constants in VASP, 3 runs (100 atoms): 659 to 737 s each on 16 vCPUs (AMD EPYC, Intel Xeon).", "r²SCAN+rVV10 elastic constants in VASP, 6 runs (100 atoms): 641 to 1,568 s each on 16 vCPUs (AMD EPYC, Intel Xeon).", "HSE06 levels in VASP, 4 runs (100 atoms): 188 to 323 s each on 16 vCPUs (AMD EPYC).", "r²SCAN optical spectrum in VASP, 4 runs (100 atoms): 420 to 650 s each on 16 vCPUs (AMD EPYC, Intel Xeon).", "r²SCAN response to a field in VASP, with no result: 107 s on 16 vCPUs (AMD EPYC)."]}